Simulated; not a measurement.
{"formula": "MnCu7", "space_group": "Fm-3m", "property": "thermal expansion", "method": {"name": "the quasi-harmonic approximation to first order (Grüneisen's relation), by finite displacements in r²SCAN", "program": "The DFT code for the forces and stresses, with our own scripts for the phonons and their sums", "known_error": "In our test of r²SCAN on 24 metals, mostly elements, the mean coefficient near 300 K was typically 10% from the measured one, and nine in ten were within 27%."}, "notes": ["The phonons are frozen waves at one special wavevector, in a supercell of 32 atoms, with the crystal pulled and pushed by up to 0.8%.", "The modes and the stiffness are kept as at 0 K, so above 300 K a real crystal's coefficient usually rises further than these do.", "The full quasi-harmonic approximation, which lets the crystal soften as it swells, is no surer than the first order. Here the full approximation takes each frequency as a straight line in the strain. In our test on seven cubic crystals, a fifth to a third of its rise over the first-order value came from that simplification.", "In our test, a finer set of wavevectors typically moved the Grüneisen parameter of a group of modes by under 0.1, but by up to 0.4, and its mean frequency by up to 6%.", "The listed modes are at the volume of 0 K, and their Grüneisen parameters are for pressure from all sides. A single mode's is less sure than a group's, above all at a low frequency.", "Left out are defects, melting and other changes of phase, and any anharmonicity beyond the modes' shift with strain.", "The spins are held in their order of 0 K at every temperature, so the change of volume as that order is lost, as in Invar, is left out too, as is their heat capacity.", "In our test the first-order coefficient in plain r²SCAN was 15% too low for Ti, and 11% for Cu.", "In our test of r²SCAN on magnetic metals, the mean coefficient was 1% too high for Fe, 18% too high for Co, 19% too low for Ni (against values from memory), and 2.4 times the measured one for Cr, which is near its Néel point.", "A mean coefficient is over the directions, and at one temperature unless a range is named. The bulk moduli are Reuss's bound. Those at 0 and 300 K are the static lattice's at those temperatures' volumes, so they have only the softening that comes from swelling. The modes are grouped by frequency, and their Grüneisen parameters are weighted by heat capacity. Those, the thermal pressures and any compliances are at the volume of 0 K with zero-point motion, and the mean coefficient is the thermal pressure over three times the modulus there.", "Wavevectors q are in the reciprocal axes of the conventional cell.", "The remaining notes are on the crystal's structure and ground state.", "r²SCAN can give a metal moments that are too large, or that the real one lacks, and can choose the wrong order."], "caution": "Some of these results are doubtful; see the notes after them.", "structure": {"cell": {"a": 7.248}, "sites": [["Mn", "4a", 0, 0, 0], ["Cu", "4b", 0.5, 0.5, 0.5], ["Cu", "24d", 0, 0.25, 0.25]], "relaxed_in": "r²SCAN", "starting_structure": "an ordered model of a disordered alloy, made by putting other elements into a structure from the Materials Project or the Crystallography Open Database and relaxing it with the learned potential PET-OMat"}, "values": {"mean_linear_expansion_at_300_K_1e-6_per_K": 15.5, "mean_linear_expansion_by_temperature_1e-6_per_K": {"100 K": 10.2, "200 K": 14.4, "300 K": 15.5, "400 K": 15.9, "500 K": 16.1, "700 K": 16.3, "1000 K": 16.4, "1300 K": null}, "mean_linear_expansion_from_300_to_1000_K_1e-6_per_K": 16.2, "fully_quasi_harmonic_expansion_at_300_K_1e-6_per_K": 17.0, "mean_gruneisen_parameter_at_300_K": 2.04, "mean_frequency_by_third_of_the_modes_cm-1": {"lowest": 111, "middle": 162, "highest": 226}, "gruneisen_parameter_by_third_of_the_modes": {"lowest": 1.9, "middle": 2.1, "highest": 2.2}, "part_of_mean_expansion_by_third_of_the_modes_1e-6_per_K": {"lowest": 4.9, "middle": 5.2, "highest": 5.4}, "thermal_pressure_at_300_K_MPa_per_K": 6.7, "zero_point_swelling_percent_of_volume": 0.6, "volume_at_300_K_Å3_per_atom": 12.09, "density_at_300_K_g_per_cm3": 8.58, "static_bulk_modulus_GPa": 148, "bulk_modulus_at_0_K_GPa": 145, "bulk_modulus_at_300_K_GPa": 139, "heat_capacity_at_constant_pressure_at_300_K_J_per_K_mol_atoms": 24.5, "specific_heat_at_300_K_J_per_g_K": 0.392, "electrons_part_of_heat_capacity_J_per_K_mol_atoms": 0.2, "calculated_wavevectors": [{"at": "q = (1/2, 1/2, 0)", "modes_as_cm-1_and_gruneisen_parameter": [[56, 1.4], [95, 2.0], [113, 1.9], [116, 1.9], [117, 1.9], [119, 1.9], [135, 2.0], [136, 2.0], [146, 2.2], [151, 2.0], [159, 2.3], [160, 1.9], [166, 1.7], [170, 2.19], [170, 2.21], [177, 1.97], [199, 2.24], [207, 2.48], [212, 2.41], [216, 2.47], [217, 2.47], [244, 1.93], [253, 1.97], [261, 1.95]]}]}, "ground_state": {"method": "r²SCAN", "program": "dft", "energy_above_hull_meV_per_atom": 37, "magnetic_order": "antiferromagnetic"}, "notes_on_the_results": {"notes": ["The wavevectors were chosen by the learned potential PET-OMat, which gives 17.5 × 10⁻⁶/K for the mean coefficient, on a structure that the potential relaxed and DFT didn't. In our tests such a set typically missed a denser one's mean coefficient by 1%, and one time in ten by 4%.", "By 1300 K its mean length has changed by over 1.7%, beyond which this first-order theory isn't trusted. At face value, and if the crystal stays solid, its mean coefficient is 16.5 × 10⁻⁶/K at 1300 K, which isn't counted as a result.", "No mode at these wavevectors has a negative Grüneisen parameter.", "In DFT the crystal has no imaginary mode at the wavevectors that were calculated for these numbers, near the volume that zero-point motion gives it. The electrons are smeared by 0.25 eV, which can hide an instability that comes from states near the Fermi level. The crystal is stable throughout the zone in the learned potential PET-OMat, on a structure that the potential relaxed and DFT didn't.", "A separate calculation of its harmonic spectrum, by frozen waves, found no imaginary mode at its own wavevectors.", "The remaining notes are on the crystal's structure and ground state.", "In its magnetic order, a distortion strains the crystal by up to 0.5%, which is averaged out in the structure that is given."]}, "run_times": {"this_property": ["The learned potential PET-OMat, relaxation, and quasi-harmonic phonons in supercells (8-atom unit cell): 77 s on 4 vCPUs (AMD EPYC).", "r²SCAN single point, 16 runs (spin-polarised): from 27 s (16 atoms, 490 k-points) to 3.7 min (32 atoms, 80 k-points, 525 eV cutoff) on 16 vCPUs (AMD EPYC), summing to 30 min.", "Together these used 8.1 vCPU-hours."]}}